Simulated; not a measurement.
{"formula": "Na3In(PO4)2", "space_group": "C2/m", "property": "electric field gradients and quadrupole couplings", "method": {"name": "r²SCAN", "program": "dft", "known_error": "In our tests on 74 crystals, 83 quadrupole couplings of various elements lay typically 10% from the measured ones, and within 25% four times in five, though small ones can be far off."}, "notes": ["The gradients are for atoms at rest. Vzz is the tensor's principal value of largest size. A coupling is the size of eQVzz/h, for the isotope's tabulated quadrupole moment Q (Stone, IAEA, INDC(NDS)-0833, 2021). A site's number counts its element's sites in the structure's order.", "Spin–orbit coupling is left out, which can move the gradients at and beside In. In our tests it moved some heavy elements' by next to nothing, and Bi's in Bi₂Se₃ by over half.", "The remaining notes are on the crystal's structure and ground state.", "The gap in r²SCAN is typically 20 to 30% too narrow, by our tests."], "structure": {"cell": {"a": 8.635, "b": 5.466, "c": 7.023, "beta": 90.14}, "sites": [["Na", "2a", 0, 0, 0], ["Na", "4i", 0.3104, 0, 0.7854], ["In", "2c", 0, 0, 0.5], ["P", "4i", 0.3469, 0, 0.2775], ["O", "4i", 0.2454, 0, 0.4571], ["O", "4i", 0.2493, 0, 0.099], ["O", "8j", 0.0452, 0.2701, 0.7213]], "relaxed_in": "r²SCAN", "starting_structure": "a calculated one from the Materials Project"}, "values": {"sites": {"Na1": {"Vzz_1e21_V_per_m2": -1.66, "asymmetry": 0.33, "isotope": "23Na", "quadrupole_coupling_size_MHz": 4.18, "highest_NQR_line_MHz": 2.13}, "Na2": {"Vzz_1e21_V_per_m2": -1.59, "asymmetry": 0.27, "isotope": "23Na", "quadrupole_coupling_size_MHz": 3.99, "highest_NQR_line_MHz": 2.02}, "In": {"Vzz_1e21_V_per_m2": -4.36, "asymmetry": 0.6, "Vzz_axis": "at 23° to its shortest bond (to O)", "isotope": "115In", "quadrupole_coupling_size_MHz": 81.3, "highest_NQR_line_MHz": 13.1}, "P": {"Vzz_1e21_V_per_m2": -2.21, "asymmetry": 0.26}, "O1": {"Vzz_1e21_V_per_m2": 10.0, "asymmetry": 0.49, "isotope": "17O", "quadrupole_coupling_size_MHz": 6.2, "highest_NQR_line_MHz": 1.78}, "O2": {"Vzz_1e21_V_per_m2": 7.92, "asymmetry": 0.03, "isotope": "17O", "quadrupole_coupling_size_MHz": 4.9, "highest_NQR_line_MHz": 1.47}, "O3": {"Vzz_1e21_V_per_m2": 9.46, "asymmetry": 0.3, "isotope": "17O", "quadrupole_coupling_size_MHz": 5.85, "highest_NQR_line_MHz": 1.73}}}, "ground_state": {"method": "r²SCAN", "program": "dft", "energy_above_hull_meV_per_atom": 0, "magnetic_order": "none"}, "notes_on_the_results": {"notes": ["By Löwdin's projections, In's p orbital along the axis of Vzz holds 0.40 electrons, and the two across it 0.38 each on average. These counts move charge from anions to cations, so they compare only between sites with like neighbours, and to about 0.03 electron. In our tests an imbalance of under 0.2 electron followed the gradient poorly."]}, "run_times": {"this_property": ["r²SCAN single point with electric field gradients (14 atoms, 240 k-points): 13 s on 4 vCPUs (AMD EPYC).", "r²SCAN single point (14 atoms, 240 k-points): 23 s on 4 vCPUs (AMD EPYC).", "Together these used 2.4 vCPU-minutes."]}}